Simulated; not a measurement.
{"formula": "Sr2GaMoO6", "space_group": "P2_1/c", "property": "vacancy", "of": {"defect": "Mo vacancy", "charge": 0}, "method": {"name": "r²SCAN+U (U = 2.7 eV on Mo) supercell, relaxed in a fixed cell", "program": "dft", "known_error": ""}, "notes": ["Only the neutral defect was calculated, though in a crystal with a gap a charged one may cost less.", "The remaining notes are on the crystal's structure and ground state.", "The crystal's structure is within 0.1 Å of space group C2/m.", "The gap in r²SCAN+U may be too narrow, but a U on Mo or W can also open a gap in a crystal that is really a metal.", "r²SCAN+U can choose the wrong magnetic order, or give one to a crystal that really has none.", "A U can give moments to a compound with one d electron that really has none, as it does the metal SrVO₃, and VO₂, whose ions really pair."], "caution": "Some of these results are doubtful; see the notes after them.", "structure": {"cell": {"a": 5.56, "b": 5.528, "c": 9.641, "beta": 125.19}, "sites": [["Sr", "4e", 0.249, 0.0004, 0.7496], ["Ga", "2a", 0, 0, 0], ["Mo", "2d", 0.5, 0, 0.5], ["O", "4e", 0.2235, 0.253, 0.4773], ["O", "4e", 0.2398, 0.7567, 0.4812], ["O", "4e", 0.2883, -0.0014, 0.2477]], "relaxed_in": "r²SCAN+U (U = 2.7 eV on Mo)", "starting_structure": "a calculated one from the Alexandria database"}, "values": {"formation_energy_with_its_atom_put_in_its_element_eV": null, "element_as": null, "change_of_net_moment_muB": null}, "ground_state": {"method": "r²SCAN+U", "program": "dft", "energy_above_hull_meV_per_atom": 15, "magnetic_order": "ferromagnetic"}, "notes_on_the_results": {"notes": ["Those differ slightly, which adds to the error of any difference between the runs, and can by itself fail a check.", "Its energy isn't settled. With the atom put back, the supercell doesn't return to the crystal's state, but stays 0.83 eV above it. It changes the moments of atoms over 5.7 Å away by up to 0.5 μB, so the supercell has left the crystal's magnetic state. It changes how the orbitals are filled over 5.7 Å away, so the supercell has left the crystal's state. In a supercell of 80 atoms that repeats every 11.1 Å, the calculation gave 5.31 eV for the vacancy, against Mo's fitted energy. Relaxed again without the vacancy, the supercell stays 0.83 eV above the undistorted crystal, so the vacancy is set against the undistorted one, with only 0.05 eV taken off for that. The cell's net moment changed by −6.00 μB. A lone vacancy's energy in this crystal may be very different, so nothing here counts as a value. A learned potential (PET-OMat) gave DFT its first guess. Five further starting structures for DFT had a new bond or two between the vacancy's anions, or one anion moved into the empty site. Those gave no clearly lower form."]}, "run_times": {"this_property": ["The learned potential PET-OMat, relaxations of a supercell with a vacancy (79 atoms, 1 defect position): 2.1 min on 16 vCPUs (AMD EPYC).", "r²SCAN+U relaxation in a fixed cell, 18 runs (9 k-points, spin-polarised): from 3.0 min (79 atoms, 7 steps) to 14 min (79 atoms, 21 steps) on 16 vCPUs, summing to 2.4 h.", "r²SCAN+U single point (20 atoms, 36 k-points, spin-polarised): 26 s on 4 vCPUs (Intel Xeon).", "r²SCAN+U single point, 5 runs (spin-polarised): from 5 s (20 atoms, 64 k-points) to 4.4 min (79 atoms, 16 k-points) on 16 vCPUs, summing to 14 min.", "r²SCAN+U relaxation in a fixed cell (79 atoms, 9 k-points, spin-polarised, 20 steps): 69 min on 16 vCPUs (Intel Xeon).", "Together these used 61 vCPU-hours.", "Its runs, timed or not, include those on the perfect crystal, but not any shared ones behind its element's energy."]}}